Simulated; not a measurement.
{"formula": "BaGe4O9", "space_group": "P321", "property": "band gap", "method": {"name": "HSE06, without phonons or spin–orbit coupling, but for the values that name the coupling", "program": "dft"}, "values": {"band_gap_eV": 5.2, "gap_type": "direct", "valence_top_at": "Γ", "conduction_bottom_at": "Γ", "least_direct_gap_eV": 5.2, "band_gap_with_spin_orbit_eV": 5.2}, "structure": {"cell": {"a": 11.65, "c": 4.755}, "sites": [["Ba", "3e", 0.332, 0, 0], ["Ge", "1a", 0, 0, 0], ["Ge", "2d", "1/3", "2/3", 0.101], ["Ge", "3f", 0.821, 0, 0.5], ["Ge", "6g", 0.1498, 0.6625, 0.5916], ["O", "3f", 0.5179, 0, 0.5], ["O", "6g", 0.0636, 0.1518, 0.2352], ["O", "6g", 0.1115, 0.7868, 0.6916], ["O", "6g", 0.182, 0.5884, 0.8752], ["O", "6g", 0.2502, 0.5137, 0.3256]], "relaxed_in": "r²SCAN", "starting_structure": "a calculated one from the Materials Project"}, "ground_state": {"method": "r²SCAN", "program": "dft", "energy_above_hull_meV_per_atom": 0, "band_gap_eV": 4.04, "magnetic_order": "none"}, "notes_on_the_results": {"notes": ["Spin–orbit coupling doesn't change the gap in r²SCAN on this structure, and so is taken not to change HSE06's."], "on_the_method": {"known_error": "In our tests on crystals other than halides to which it gave 4 to 6 eV, HSE06 missed 14 measured band gaps by 0.4 eV on average, nearly always too narrow, and 28 edges of absorption by as much, either way."}}, "run_times": {"this_property": ["HSE06 single point with band energies (42 atoms, 16 k-points, bands at 1 k-point): 2.8 min on 16 vCPUs (Intel Xeon).", "r²SCAN+SOC single point with band energies (42 atoms, 20 k-points, with a search for the band edges): 29 min on 16 vCPUs (AMD EPYC).", "Together these used 8.6 vCPU-hours.", "Of these, the runs added for a study of the band edges with spin–orbit coupling used 7.8 vCPU-hours."]}}